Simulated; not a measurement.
{"formula": "AcMnOsGe2", "space_group": "I-4m2", "property": "band gap", "method": {"name": "HSE06, without phonons or spin–orbit coupling", "program": "dft", "known_error": "In our tests HSE06 closed several narrow gaps, of up to 0.3 eV, and an optical one of 0.75 eV. A zero can also be false where the real crystal has a lower symmetry."}, "notes": ["The remaining notes are on the crystal's structure and ground state.", "r²SCAN can give a metal moments that are too large, or that the real one lacks, and can choose the wrong order."], "values": {"band_gap_eV": 0.0}, "structure": {"cell": {"a": 4.189, "c": 11.387}, "sites": [["Ac", "2a", 0, 0, 0], ["Mn", "2c", 0, 0.5, 0.25], ["Os", "2d", 0, 0.5, 0.75], ["Ge", "4e", 0, 0, 0.3684]], "relaxed_in": "r²SCAN", "starting_structure": "a calculated one from the Alexandria database"}, "ground_state": {"method": "r²SCAN", "program": "dft", "energy_above_hull_meV_per_atom": 27, "band_gap_eV": 0.0, "band_gap_with_spin_orbit_eV": 0.0, "magnetic_order": "ferromagnetic"}, "notes_on_the_results": {"notes": ["Neither spin has a gap at the Fermi level in HSE06."]}, "run_times": {"this_property": ["HSE06 single point with band energies (5 atoms, 147 k-points, bands at 11 k-points, spin-polarised): 97 s on 16 vCPUs (Intel Xeon).", "HSE06 single point (5 atoms, 147 k-points, spin-polarised): 42 s on 16 vCPUs (Intel Xeon).", "Together these used 37 vCPU-minutes."]}}